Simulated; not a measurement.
{"formula": "Y2Zn6Sn3", "space_group": "P-62m", "property": "Mössbauer parameters", "of": {"nucleus": "119Sn"}, "method": {"name": "r²SCAN", "program": "dft", "known_error": "In our tests its isomer shifts missed 27 measured ones by 0.12 mm/s on average, and its splittings were typically a quarter off, and too large for tin(II)."}, "notes": ["The parameters are for atoms at rest. Velocities are for the γ ray of 23.87 keV. The splitting has the sign of eQVzz, for the excited level's tabulated quadrupole moment Q of −132 mb (Stone, IAEA, INDC(NDS)-0833, 2021).", "The isomer shift is against CaSnO₃ or SnO₂, from the density at the nucleus by a straight line that is fitted to the measured shifts of 27 sites. How well it ranks similar crystals hasn't been tested.", "Spin–orbit coupling is left out, which can move the gradients at and beside Sn. In our tests it moved some heavy elements' by next to nothing, and Bi's in Bi₂Se₃ by over half.", "The remaining notes are on the crystal's structure and ground state.", "r²SCAN puts grey tin, the reference for Sn, about 0.1 eV per atom too far below white tin, the metal (against the real difference in Mehl et al., arXiv:2010.07168). So a metal's formation energy can be about 0.1 eV too high for each Sn atom, as our fit to measured intermetallics also finds, with a wide scatter. That changes its energy above the hull only where elemental Sn is a competing phase."], "values": {"sites": {"Sn": {"isomer_shift_mm_per_s": 1.74, "quadrupole_splitting_mm_per_s": -0.55, "Vzz_1e21_V_per_m2": 6.56, "asymmetry": 0.22, "Vzz_axis": "at right angles to c (towards a neighbouring Zn)"}}}, "structure": {"cell": {"a": 7.893, "c": 4.171}, "sites": [["Y", "2c", "1/3", "2/3", 0], ["Zn", "3f", 0.1823, 0, 0], ["Zn", "3g", 0.7296, 0, 0.5], ["Sn", "3g", 0.3933, 0, 0.5]], "relaxed_in": "r²SCAN", "starting_structure": "a calculated one from the Alexandria database"}, "ground_state": {"method": "r²SCAN", "program": "dft", "energy_above_hull_meV_per_atom": 107, "magnetic_order": "none"}, "notes_on_the_results": {"notes": ["By Löwdin's projections, Sn's valence shell holds 1.51 s and 3.77 p electrons, of which the p orbital along the axis of Vzz holds 1.29 electrons, and the two across it 1.24 each on average. These counts move charge from anions to cations, so they compare only between sites with like neighbours, and to about 0.03 electron. In our tests an imbalance of under 0.2 electron followed the gradient poorly. In a few test crystals an s electron was worth about +3.6 mm/s of shift, and a p electron −0.4."]}, "run_times": {"this_property": ["r²SCAN single point with electric field gradients, 2 runs (11 atoms): 49 s (588 k-points) and 68 s (960 k-points) on 4 vCPUs (Intel Xeon).", "r²SCAN single point (11 atoms, 588 k-points): 81 s on 4 vCPUs (Intel Xeon).", "Together these used 13 vCPU-minutes."]}}